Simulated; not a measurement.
{"formula": "Zr4Cu3P8", "space_group": "P-4m2", "property": "relaxed structure and formation energy", "method": {"name": "r²SCAN", "program": "dft", "known_error": "On compounds other than oxides and halides in our tests, it missed measured formation enthalpies by 0.06 eV per atom and volumes by 1.6% on average. Its competing phases and elements may have used any of our builds. Put on one zero, their energies agreed within 0.13 meV per atom in nine of ten, but about one magnetic run in fifty ended in another state."}, "notes": ["A learned potential took the relaxation's first steps, and DFT finished it. No distortion of lower symmetry was looked for, except any that an order of spins or orbitals brings, so the crystal may be unstable against one.", "The hull is built from a list of measured and predicted phases of these elements, in the same method. Most of those were relaxed by a learned potential and then loosely by DFT, which in a few left the potential's cell as it was.", "In our tests the cohesive energies of 22 transition metals missed by 0.4 eV per atom on average, and a compound carries its elements' errors in proportion.", "The states at the Fermi level are averaged over about 0.1 eV.", "A label such as Zr1 counts that element's sites, in the structure's order.", "The formation energy is relative to ω-Zr (lower in r²SCAN than its usual form), fcc Cu and black P (measured enthalpies usually start from red P or else from white P, which lies higher).", "Our list of phases has no other structure of this formula, so none was compared."], "values": {"formation_energy_eV_per_atom": -0.905, "energy_above_hull_meV_per_atom": 25, "cohesive_energy_eV_per_atom": 5.01, "band_gap_eV": 0.0, "states_at_fermi_level_per_eV_per_atom": 0.26, "unenhanced_sommerfeld_coefficient_mJ_per_K2_per_mol_of_atoms": 0.6, "density_g_per_cm3": 5.66, "volume_Å3_per_atom": 15.7, "magnetic_order": "none", "dimensions_of_bonding": 3, "is_polar": false, "nearest_neighbours_Å": {"Cu–P": 2.3, "P–P": 2.53, "Zr–P": 2.7}, "neighbours": {"Zr1": "8 P (2 at 2.70, 2 at 2.71 and 4 at 2.74 Å) and 4 Cu at 3.20 Å", "Zr2": "8 P (4 at 2.72 and 4 at 2.73 Å) and 2 Cu at 3.04 Å", "Cu1 and Cu2": "4 P at 2.41 Å, 4 Cu at 2.53 Å and 4 Zr at 3.20 Å [CuP₄ tetrahedron, angles 96 to 117°]", "Cu3": "4 P at 2.30 Å and 4 Zr at 3.04 Å [CuP₄ tetrahedron, angles 102 to 113°]", "P1 and P2": "4 P at 2.53 Å and 4 Zr at 2.70 to 2.73 Å", "P3": "2 Cu at 2.30 Å (102° apart) and 4 Zr at 2.72 Å", "P4": "4 Cu at 2.41 Å and 4 Zr at 2.74 Å"}, "shortest_distances_of_other_pairs_Å": {"Zr–Zr": 3.58}, "lowest_mixture_of_other_formulas": [{"formula": "ZrP2", "space_group": "Pnma", "share_of_atoms": 0.5, "formation_energy_eV_per_atom": -1.085, "structure_is_from": "the Materials Project"}, {"formula": "ZrCu2P2", "space_group": "P-3m1", "share_of_atoms": 0.5, "formation_energy_eV_per_atom": -0.775, "structure_is_from": "the Materials Project"}], "energy_above_that_mixture_meV_per_atom": 25}, "structure": {"cell": {"a": 3.578, "c": 18.399}, "sites": [["Zr", "2g", 0, 0.5, 0.1444], ["Zr", "2g", 0, 0.5, 0.6334], ["Cu", "1a", 0, 0, 0], ["Cu", "1b", 0.5, 0.5, 0], ["Cu", "1c", 0.5, 0.5, 0.5], ["P", "2e", 0, 0, 0.2548], ["P", "2f", 0.5, 0.5, 0.2545], ["P", "2g", 0, 0.5, 0.4212], ["P", "2g", 0, 0.5, 0.9126]], "relaxed_in": "r²SCAN", "before_relaxation": {"source": "a calculated one, made by putting other elements into a structure from the Materials Project or the Crystallography Open Database and relaxing it with the learned potential PET-OMat", "space_group": "P-4m2", "cell": {"a": 3.589, "c": 18.289}, "sites": [["Zr", "2g", 0, 0.5, 0.1421], ["Zr", "2g", 0, 0.5, 0.6334], ["Cu", "1a", 0, 0, 0], ["Cu", "1b", 0.5, 0.5, 0], ["Cu", "1c", 0.5, 0.5, 0.5], ["P", "2e", 0, 0, 0.2541], ["P", "2f", 0.5, 0.5, 0.254], ["P", "2g", 0, 0.5, 0.4199], ["P", "2g", 0, 0.5, 0.9118]]}}, "notes_on_the_results": {"notes": ["Through its 8 P, Zr1 shares faces with 4 Zr, edges with 4 Zr and 4 Cu, and corners with 4 Zr and 8 Cu. Through its 8 P, Zr2 shares faces with 4 Zr, edges with 4 Zr and 2 Cu, and corners with 4 Zr and 4 Cu. Through their 4 P, Cu1 and Cu2 each share edges with 4 Zr and 4 Cu, and corners with 8 Zr and 4 Cu (Cu–P–Cu 96°). Through its 4 P, Cu3 shares edges with 4 Zr, and corners with 8 Zr and 4 Cu (Cu–P–Cu 102°).", "No lower state came from starting with parallel spins."]}, "run_times": {"relaxation_and_ground_state": ["The learned potential PET-MAD, first guess at the structure, which DFT may not use (15 atoms): 13 s on 4 vCPUs (AMD EPYC).", "r²SCAN single point, 5 runs (15 atoms): from 11 s (128 k-points, spin-polarised, light settings) to 34 s (392 k-points) on 4 vCPUs (AMD EPYC), summing to 1.7 min.", "r²SCAN relaxation, 2 runs (15 atoms): 14 s (162 k-points, 5 steps) and 20 s (392 k-points, 4 steps) on 16 vCPUs (AMD EPYC).", "r²SCAN single point with band energies (15 atoms, 256 k-points, bands at 124 k-points): 19 s on 16 vCPUs (AMD EPYC).", "Together these used 22 vCPU-minutes."]}}